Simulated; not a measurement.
{"material": "amorphous Sb₂₈Se₆₂Te₁₀", "nominal_atomic_percent": {"Sb": 28.0, "Se": 62.0, "Te": 10.0}, "how_its_cells_were_made": "A learned potential (a NEP) cooled 6 melts of about 100 atoms (starting temperature 1200 K) at 0.7 K/ps, under 0.3 GPa, and another, PET-MAD, annealed them. VASP, in r²SCAN+rVV10 without spin, then relaxed each glass's atoms and volume at 0 K. The melts were cooled under a load, which was chosen to bring six trial glasses near their measured densities. So fast a quench leaves more disorder than a real glass has, and the composition may really crystallise or unmix.", "cell": "Number 6 of 6. One cell's values scatter about the glass's.", "atoms_in_the_cell": {"Sb": 28, "Se": 62, "Te": 10}, "structure": {"method": "A learned potential's quench, last relaxed in r²SCAN+rVV10 by our DFT code.", "cubic_cell_side_angstrom": 14.621, "positions_angstrom": {"Sb": [[0.17, 0.27, 12.65], [6.25, 4.92, 10.16], [10.89, 8.16, 11.12], [1.12, 1.34, 5.7], [3.06, 13.18, 14.6], [1.66, 10.7, 11.79], [10.12, 5.43, 8.17], [3.1, 7.95, 8.09], [4.91, 2.77, 3.2], [5.13, 3.56, 13.66], [8.39, 1.42, 10.99], [8.97, 11.87, 3.14], [2.82, 6.89, 11.59], [4.57, 10.21, 3.51], [12.47, 3.86, 10.81], [6.12, 1.3, 6.91], [1.32, 3.87, 3.16], [5.08, 9.98, 14.46], [11.36, 12.56, 14.39], [7.9, 10.52, 11.33], [8.28, 10.19, 6.78], [12.8, 13.27, 3.91], [0.86, 4.18, 13.34], [12.93, 4.13, 6.36], [3.03, 0.38, 9.05], [4.65, 12.5, 6.35], [4.19, 6.4, 2.39], [0.86, 8.76, 4.05]], "Se": [[3.53, 4.6, 4.53], [7.59, 9.52, 13.74], [0.33, 2.96, 7.6], [9.62, 6.45, 0.1], [0.15, 13.75, 10.3], [9.27, 14.36, 9.18], [11.55, 0.15, 1.23], [14.28, 7.41, 5.91], [0.75, 12.14, 13.78], [5.96, 11.67, 1.64], [7.63, 3.92, 13.11], [3.85, 2.41, 7.64], [4.46, 8.44, 10.29], [2.26, 10.45, 7.79], [10.18, 5.32, 10.94], [13.21, 0.79, 5.36], [4.86, 0.02, 4.86], [10.42, 10.86, 11.68], [11.63, 9.58, 8.32], [13.83, 9.8, 9.05], [1.72, 13.83, 7.1], [11.04, 10.96, 1.82], [6.12, 0.87, 13.82], [0.55, 2.61, 11.31], [3.18, 7.85, 4.61], [10.58, 8.34, 13.77], [1.89, 8.62, 13.33], [5.13, 13.49, 8.77], [12.57, 13.0, 10.66], [1.18, 6.98, 9.58], [11.42, 2.21, 12.67], [5.07, 5.33, 7.81], [7.63, 3.01, 9.02], [13.22, 11.48, 5.85], [6.02, 8.2, 2.61], [4.42, 11.76, 12.7], [9.07, 9.53, 4.35], [8.43, 8.27, 10.13], [13.57, 5.69, 12.38], [1.43, 14.01, 2.36], [6.19, 4.63, 1.94], [12.71, 5.84, 8.36], [4.32, 3.51, 11.11], [6.84, 3.39, 5.38], [1.62, 10.91, 5.47], [10.35, 13.58, 4.75], [2.74, 2.59, 1.48], [2.57, 10.31, 1.68], [10.38, 3.26, 1.9], [5.07, 6.55, 13.76], [8.94, 13.23, 13.88], [7.33, 12.47, 6.0], [12.22, 8.12, 2.55], [13.66, 10.04, 11.43], [10.56, 6.15, 5.25], [2.7, 0.59, 12.98], [14.11, 2.83, 0.58], [5.79, 9.13, 6.71], [10.72, 3.01, 7.35], [0.89, 6.17, 1.88], [6.19, 0.16, 11.56], [0.89, 11.78, 2.71]], "Te": [[11.7, 0.5, 9.37], [11.86, 8.27, 5.24], [6.68, 6.75, 6.46], [7.37, 0.42, 2.62], [9.24, 0.99, 0.45], [11.8, 3.94, 14.56], [12.99, 5.76, 2.44], [8.73, 1.76, 4.64], [7.51, 6.59, 13.11], [10.98, 11.86, 7.13]]}}, "density": {"method": "The volume that VASP's r²SCAN+rVV10 gave after the learned potential's quench.", "known_error": "It was about 4% under the measured density in 32 chalcogenide glasses and films.", "g_per_cm3": 5.09}, "thermal_conductivity": {"method": "Calculated by the harmonic theory of Allen and Feldman, in r²SCAN+rVV10 without spin, by our plane-wave PAW DFT code. That relaxed the cell's atoms again at its volume, to 0.003 eV/Å, and found its force constants by perturbation theory, at 300 eV and Γ. They were interpolated to 4×4×4 wavevectors, with the long-ranged forces of the Born charges. A mode's diffusivity sums its couplings to the others by the heat flux, and we gave that sum's delta function a Gaussian's standard deviation of 0.32 meV, which is four spacings of the lower half of the modes. The modes have Bose–Einstein statistics, and the structure is frozen at every temperature. Anharmonicity, the long free paths of sound waves, any electrons' heat and a film's interfaces are left out.", "known_error": "It usually reads low, and it failed its check on changes. For about 35 chalcogenide glasses and films at room temperature, it gave a median of about 0.75 of the measured value, and 0.6 to 1.15 for eight in ten. Most bulk selenides read about 0.7, as did Ge₂Sb₂Te₅, the best-measured film, while one laboratory's films and two Te-rich glasses mostly read high. It followed the changes among bulk Ge–Ga–Se glasses, but among like tellurides it did worse than assuming none. Other temperatures are unchecked, and many such glasses soften or crystallise below 600 K.", "at_300_k_w_per_m_k": 0.151, "along_x_y_and_z_at_300_k_w_per_m_k": [0.155, 0.158, 0.139], "by_temperature_w_per_m_k": {"100 K": 0.136, "150 K": 0.145, "200 K": 0.148, "250 K": 0.15, "300 K": 0.151, "400 K": 0.152, "500 K": 0.152, "600 K": 0.153}}, "run_times": ["r²SCAN+rVV10 relaxation, perturbation theory with a field and Allen–Feldman sums in our DFT code (100 atoms): 1,298 s on 16 vCPUs (AMD EPYC)."]}